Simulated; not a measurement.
{"formula": "C4H8GeO8", "space_group": "P2_1/c", "property": "band gap", "method": {"name": "HSE06, without phonons or spin–orbit coupling, but for the values that name the coupling", "program": "dft", "known_error": "In our tests on crystals of molecules or rare-gas atoms, HSE06's gap was 2 to 4.6 eV narrower than our G₀W₀'s and 3.8 narrower than one measured band gap, though 0.3 above one edge of absorption."}, "notes": ["HSE06's band edges were sought on its k-mesh, at points where the ground state's bands lie at or near their edges, and where its own levels pointed to a narrower gap. So a place that symmetry doesn't fix is usually taken from those bands, and is only rough.", "Coordinates of k are in the reciprocal axes of the conventional cell."], "values": {"band_gap_eV": 6.87, "gap_type": "indirect, but nearly direct", "valence_top_at": "near k = (0, 0.38, 0)", "conduction_bottom_at": "Γ", "least_direct_gap_eV": 6.89, "least_direct_gap_at": "near k = (0.08, 0.03, 0.25)", "band_gap_with_spin_orbit_eV": 6.87}, "structure": {"cell": {"a": 4.813, "b": 5.848, "c": 13.164, "beta": 104.38}, "sites": [["Ge", "2a", 0, 0, 0], ["H", "4e", 0.1205, 0.1959, 0.3764], ["H", "4e", 0.4013, 0.142, 0.2549], ["H", "4e", 0.397, 0.1231, 0.9099], ["H", "4e", 0.4691, 0.7163, 0.8423], ["C", "4e", 0.0879, 0.1704, 0.643], ["C", "4e", 0.3527, 0.1817, 0.1715], ["O", "4e", 0.0654, -0.0026, 0.6937], ["O", "4e", 0.1083, 0.7344, 0.939], ["O", "4e", 0.2271, 0.1925, 0.9303], ["O", "4e", 0.3167, 0.5214, 0.6113]], "relaxed_in": "r²SCAN+rVV10", "starting_structure": "a measured one from the Crystallography Open Database"}, "ground_state": {"method": "r²SCAN+rVV10", "program": "dft", "energy_above_hull_meV_per_atom": 114, "band_gap_eV": 5.54, "magnetic_order": "none"}, "notes_on_the_results": {"notes": ["Spin–orbit coupling doesn't change the gap in r²SCAN on this structure, and so is taken not to change HSE06's.", "The remaining notes are on the crystal's structure and ground state.", "Its volume ends 7% smaller than in the measured structure from which it began. The calculation leaves out thermal and zero-point expansion."]}, "run_times": {"this_property": ["HSE06 single point with band energies (42 atoms, 18 k-points, bands at 10 k-points): 15 s on 16 vCPUs (AMD EPYC).", "r²SCAN single point (42 atoms, 30 k-points): 21 s on 4 vCPUs (Intel Xeon).", "r²SCAN single point (42 atoms, 112 k-points): 7 s on 16 vCPUs (AMD EPYC).", "r²SCAN single point with band energies, 2 runs (42 atoms, 30 k-points): 16 s (bands at 43 k-points) and 18 s (bands at 82 k-points) on 16 vCPUs (Intel Xeon).", "r²SCAN+SOC single point with band energies (42 atoms, 30 k-points, with a search for the band edges over many further k-points): 24 s on 16 vCPUs (Intel Xeon).", "Together these used 23 vCPU-minutes.", "Of these, the runs added for a study of the band edges with spin–orbit coupling (methods run: r²SCAN, r²SCAN+SOC) used 19 vCPU-minutes.", "A calculation may also rest on runs that weren't added for it."]}}